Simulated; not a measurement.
{"formula": "Al7BN8", "space_group": "Cm", "property": "point defect", "of": {"defect": "Sn on Al's site", "site": ["Al", "4b", 0.3422, 0.2446, 0.1726]}, "method": {"name": "HSE06 supercell at one k-point, with the atoms relaxed from where r²SCAN left them after a search in PBEsol, and corrected for its size, with r²SCAN's changes of energy in a larger supercell of 240 atoms", "program": "VASP 6.6.1, with our DFT code for the band gap and the permittivities, and pydefect 0.10.1 for the correction", "known_error": "Twenty donors' levels were 0.13 eV from measured ones on average, but the eight deeper than 0.1 eV were 0.3 off and the worst 1.2; those tests had no larger supercell and no relaxation in the hybrid. This method failed a later check on impurities of many sorts, though it would have passed without the cases in Ge. It missed 11 of 52 measured levels, and we allowed at most a fifth. With each missed one put at a band edge, it was off by 17% of the gap on average, and a guess of mid-gap by 24%. That leaves out 54 more, which it hadn't settled or hadn't been run for. Of the 33 in hosts other than Ge it missed 2, and was off by 9%, against that guess's 24%."}, "notes": ["Only the nearest neighbours are listed, so longer bonds may be left out. An element's sites are numbered in the order in which the structure lists them.", "The remaining notes are on the crystal's structure and ground state.", "The gap in r²SCAN is typically 20 to 30% too narrow, by our tests."], "caution": "Some of these results are doubtful; see the notes after them.", "structure": {"cell": {"a": 9.765, "b": 6.091, "c": 7.182, "beta": 132.7}, "sites": [["Al", "2a", 0, 0, 0], ["Al", "2a", 0.0951, 0, 0.6771], ["Al", "2a", 0.5158, 0, 0.004], ["Al", "4b", 0.2637, 0.2519, 0.5113], ["Al", "4b", 0.3422, 0.2446, 0.1726], ["B", "2a", 0.5887, 0, 0.6741], ["N", "2a", 0.3235, 0, 0.0039], ["N", "2a", 0.4203, 0, 0.6709], ["N", "2a", 0.7938, 0, 0.9766], ["N", "2a", 0.9055, 0, 0.6749], ["N", "4b", 0.0727, 0.2707, 0.5221], ["N", "4b", 0.1504, 0.2458, 0.1743]], "relaxed_in": "r²SCAN", "starting_structure": "an ordered model of a disordered alloy, made by putting other elements into a structure from the Materials Project or the Crystallography Open Database and relaxing it with the learned potential PET-OMat"}, "values": {"host_band_gap_eV": 5.06, "stable_charges": [1, 0, -1], "transition_levels": [{"charges": "+1/0", "above_valence_band_eV": 3.82, "below_conduction_band_eV": 1.23}, {"charges": "0/-1", "above_valence_band_eV": 3.9, "below_conduction_band_eV": 1.16}], "capture_of_a_carrier": {"charge_before": 0, "captures": "hole", "zero_phonon_line_eV": 3.82, "relaxation_energy_eV": 1.27, "mean_phonon_energy_meV": 76, "huang_rhys_factor": 16.8, "classical_barrier_to_nonradiative_capture_eV": 1.28, "emission_peak_if_radiative_eV": 2.55, "emission_width_at_300_K_eV": 0.77}}, "ground_state": {"method": "r²SCAN", "program": "our DFT code", "energy_above_hull_meV_per_atom": 136, "magnetic_order": "none"}, "notes_on_the_results": {"notes": ["Charges from +1 to −1 were calculated, in a supercell of 96 atoms whose images lie 9.8 Å apart. There, at one mean-value k-point, away from Γ, VASP relaxed 55 defect structures with PBEsol, and then, with r²SCAN, the best at each charge that the defect held. A relaxation stops, often at its first step in the second functional, once it is predicted to gain under 4 meV more in the first or 8 meV in the second, and that gain is counted. One that runs out of steps may have up to 50 meV left. The size correction (after Kumagai and Oba) uses a static permittivity of 8.9 to 9.6 by axis. Each of three sites of Al had its own search through the charges. The numbers here are for the site Al5, on which the defect costs least in r²SCAN, to within 0.05 eV, at a charge of 0. Of the five sites that Al has, only three were calculated.", "VASP then relaxed the perfect cell and three of the defect's structures in HSE06, on the same lattice. The perfect cell's atoms moved by up to 0.01 Å, which gained 0.01 eV, and the defect's structures were given the same moves beforehand. The valence-band top is the perfect cell's highest level, moved by r²SCAN's step from its k-point to the true top. The gap of 5.06 eV is HSE06's by our DFT code on r²SCAN's structure, less the 0.03 eV by which relaxing narrowed it at the cell's k-point.", "With r²SCAN, VASP also relaxed the states that are stable or nearly so in a larger supercell, of 240 atoms whose images lie 14.4 Å apart, and corrected them likewise. That changed their energies by −0.02 eV at +1, −0.03 eV at 0 and −0.02 eV at −1. HSE06 wasn't run in that cell, and its energies at those charges are given the same changes.", "As the Fermi level rises through the gap, the defect's charge goes from +1 to 0, then −1. (+1/0) lies 3.82 eV above the valence-band top and 1.23 eV below the conduction-band bottom. (0/−1) lies 3.90 eV above the valence-band top and 1.16 eV below the conduction-band bottom.", "Counting from the valence-band top, the study from r²SCAN's energies, in HSE06's gap of 5.09 eV on r²SCAN's structure, has (+1/0) at 3.88 eV; (0/−1) at 4.06 eV.", "At a charge of +1, it has 4 N at 2.00 to 2.05 Å, where Al had 4 N at 1.85 to 1.93 Å. At a charge of 0, with one unpaired electron and 70% of the atoms' spin on one Sn and two N, it has 4 N at 2.05 to 2.12 Å, where Al had 4 N at 1.85 to 1.93 Å. At a charge of −1, it has 4 N at 2.10 to 2.16 Å, where Al had 4 N at 1.85 to 1.93 Å, and lies 0.3 Å off the site.", "The defect's own relaxation in HSE06 gained 0.01 eV at +1, 0.02 eV at 0 and 0.02 eV at −1.", "At a charge of 0 the defect can capture a hole from the valence-band top, which frees 3.82 eV. The atoms then move, by 2.3 amu^½ Å in mass-weighted distance, and give 1.27 eV to phonons, so the emission peaks at 2.55 eV. Of that relaxation, 0.25 eV is the correction for the cell's size, mostly for the ions' polarisation beyond it. The motion and its forces are only those within the cell. By the forces that set off that motion, the phonons' mean energy is 76 meV, and so the Huang–Rhys factor is 17. That makes the band 0.73 eV wide at half its height in the cold, and 0.77 eV at 300 K. The two states' parabolas cross 1.3 eV up, which is the classical barrier to capture without light. Any error in HSE06's gap passes into these energies. Stiff modes rule the phonons' mean energy, so the Huang–Rhys factor is a lower bound. In our one test, HSE06 put the emission of C in GaN 0.6 eV too low.", "The levels on the other sites are only for information, and are from r²SCAN's energies in the first supercell, counted from HSE06's valence-band top. On Al4 it costs 0.20 eV more in mid-gap, and has (+1/0) at 3.97 eV; (0/−1) at 4.12 eV. On Al3 it costs 0.38 eV more in mid-gap, and has (+1/0) at 4.04 eV; (0/−1) unsettled at 4.40 eV.", "The charge 0 is stable by only 0.04 eV, which is within this method's error, so it may not be stable at all. HSE06 often makes so wide a gap too narrow, by a few tenths of an eV or, in the widest, by over 2 eV, so levels may lie further from one edge or both than is given, and one just inside the true gap may be missed.", "The functionals r²SCAN, HSE06 and DD-RSH-CAM agree that this defect can turn positive (a donor level) or negative (an acceptor level), and that it is stable at a charge of +1, 0 and −1. A level counts here however deep it is, and needn't dope the crystal. Of the levels that can be compared, (0/−1) differs most: r²SCAN, HSE06 and DD-RSH-CAM put it 80%, 77% and 76% of the way up their gaps, and differ by 4% of the gap. These results aren't independent: each hybrid starts from r²SCAN's structures and spins and tries no other charge, and r²SCAN takes HSE06's band edges.", "Across a series of dopants on Al's site in this crystal, r²SCAN, HSE06 and DD-RSH-CAM agree on the trend of the levels that all three give as values. Among 6 dopants, 19 pairs of those levels have the same charges and lie at least 5% of the gap apart in some functional, and all three put 19 of these pairs in the same order. That leaves out any level that one of them doesn't settle, on which they may agree less. On whether a dopant can turn positive, negative, both or neither anywhere in the gap, they agree for 6 of the 6 whose stable charges all three give."]}, "run_times": {"this_property": ["Our DFT code, r²SCAN single point (16 atoms, 4×4×4 k-mesh): 10 s on 4 vCPUs (AMD EPYC).", "Our DFT code, HSE06 single point (16 atoms, 32 k-points): 18 s on 16 vCPUs (AMD EPYC).", "Our DFT code, r²SCAN single point with band energies (16 atoms, 108 k-points, bands at 4 k-points): 11 s on 4 vCPUs (AMD EPYC).", "Our DFT code, r²SCAN DFPT Γ-point phonons, permittivity and Born charges with their ground state (16 atoms, 4×4×4 k-mesh, further k-points of its own for the field's response): 24 s on 16 vCPUs (AMD EPYC).", "pydefect, finite-size charge corrections, 68 runs: 2 to 4 s each on 4 vCPUs, summing to 2.5 min.", "Its runs, timed or not, include those on the perfect crystal, and the semilocal search for the defect's structures."]}}